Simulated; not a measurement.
{"formula": "V2Ni9Ge", "space_group": "P4/mmm", "property": "relaxed structure and formation energy", "method": {"name": "r²SCAN", "program": "dft", "known_error": "On magnetic metals in our tests, it missed measured formation enthalpies by 0.08 eV per atom and volumes by 2% on average. Its competing phases and elements may have used any of our builds. Put on one zero, their energies agreed within 0.13 meV per atom in nine of ten, but about one magnetic run in fifty ended in another state."}, "notes": ["A learned potential took the relaxation's first steps, and DFT finished it. No distortion of lower symmetry was looked for, except any that an order of spins or orbitals brings, so the crystal may be unstable against one.", "The hull is built from a list of measured and predicted phases of these elements, in the same method. Most of those were relaxed by a learned potential and then loosely by DFT, which in a few left the potential's cell as it was.", "In our tests the cohesive energies of 22 transition metals missed by 0.4 eV per atom on average, and a compound carries its elements' errors in proportion.", "The states at the Fermi level are averaged over about 0.1 eV.", "A label such as Ni1 counts that element's sites, in the structure's order.", "The formation energy is relative to bcc V, ferromagnetic fcc Ni and diamond Ge.", "Our list of phases has no other structure of this formula, so none was compared.", "r²SCAN can give a metal moments that are too large, or that the real one lacks, and can choose the wrong order."], "caution": "Some of these results are doubtful; see the notes after them.", "values": {"formation_energy_eV_per_atom": -0.2, "energy_above_hull_meV_per_atom": 30, "cohesive_energy_eV_per_atom": 4.79, "band_gap_eV": 0.0, "states_at_fermi_level_per_eV_per_atom": 0.79, "unenhanced_sommerfeld_coefficient_mJ_per_K2_per_mol_of_atoms": 1.87, "density_g_per_cm3": 8.87, "volume_Å3_per_atom": 10.96, "magnetic_order": "antiferromagnetic", "kind_of_order_is_decided_in_this_method": false, "net_moment_μB_per_formula_unit": 0.0, "dimensions_of_bonding": 3, "is_polar": false, "nearest_neighbours_Å": {"V–Ni": 2.46, "Ni–Ni": 2.48, "Ni–Ge": 2.49}, "neighbours": {"V": "12 Ni (4 at 2.46, 4 at 2.49 and 4 at 2.50 Å) [cuboctahedron]", "Ni1": "4 Ge at 2.49 Å and 8 Ni at 2.52 Å [cuboctahedron]", "Ni2": "8 Ni at 2.49 Å and 4 V at 2.50 Å [cuboctahedron]", "Ni3": "8 Ni (4 at 2.48 and 4 at 2.49 Å) and 4 V at 2.49 Å [cuboctahedron]", "Ni4": "2 V at 2.46 Å, 8 Ni (2 at 2.48, 4 at 2.49 and 2 at 2.52 Å) and 2 Ge at 2.52 Å [cuboctahedron]", "Ge": "12 Ni (4 at 2.49 and 8 at 2.52 Å) [cuboctahedron]"}, "shortest_distances_of_other_pairs_Å": {"V–Ge": 3.52, "V–V": 3.52, "Ge–Ge": 3.52}, "lowest_mixture_of_other_formulas": [{"formula": "VNi3", "space_group": "I4/mmm", "share_of_atoms": 0.667, "formation_energy_eV_per_atom": -0.223, "structure_is_from": "the Materials Project"}, {"formula": "Ni3Ge", "space_group": "Pm-3m", "share_of_atoms": 0.333, "formation_energy_eV_per_atom": -0.244, "structure_is_from": "the Materials Project"}], "energy_above_that_mixture_meV_per_atom": 30}, "structure": {"cell": {"a": 3.524, "c": 10.594}, "sites": [["V", "2g", 0, 0, 0.3321], ["Ni", "1c", 0.5, 0.5, 0], ["Ni", "2e", 0, 0.5, 0.5], ["Ni", "2h", 0.5, 0.5, 0.3344], ["Ni", "4i", 0, 0.5, 0.17], ["Ge", "1a", 0, 0, 0]], "relaxed_in": "r²SCAN", "before_relaxation": {"source": "a calculated one from the Alexandria database", "space_group": "P4/mmm", "cell": {"a": 3.564, "c": 10.704}, "sites": [["V", "2g", 0, 0, 0.3319], ["Ni", "1c", 0.5, 0.5, 0], ["Ni", "2e", 0, 0.5, 0.5], ["Ni", "2h", 0.5, 0.5, 0.3353], ["Ni", "4i", 0, 0.5, 0.1714], ["Ge", "1a", 0, 0, 0]]}}, "notes_on_the_results": {"notes": ["The magnetic order is undecided, since the lowest states are too close to rank with confidence."]}, "run_times": {"relaxation_and_ground_state": ["The learned potential PET-OMat, first guess at the structure, which DFT may not use (12 atoms): 9 s on 4 vCPUs (Intel Xeon).", "r²SCAN single point, 6 runs (12 atoms): from 12 s (324 k-points, light settings) to 27 s (324 k-points, spin-polarised, light settings) on 4 vCPUs (AMD EPYC), summing to 2.0 min.", "r²SCAN single point, 11 runs (spin-polarised): from 12 s (12 atoms, 800 k-points) to 5.2 min (48 atoms, 96 k-points, light settings) on 16 vCPUs, summing to 9.2 min.", "r²SCAN relaxation, 2 runs (spin-polarised): 16 s (12 atoms, 288 k-points, 5 steps) and 66 s (24 atoms, 400 k-points, 4 steps) on 16 vCPUs (AMD EPYC).", "r²SCAN single point, 3 runs (24 atoms, spin-polarised, light settings): from 67 s to 2.2 min (both of those: 192 k-points) on 16 vCPUs (AMD EPYC), summing to 4.5 min.", "r²SCAN single point with band energies (24 atoms, 400 k-points, bands at 87 k-points, spin-polarised): 1.9 min on 16 vCPUs (Intel Xeon).", "Together these used 4.6 vCPU-hours."]}}